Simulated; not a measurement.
{"formula": "GeTe", "space_group": "R-3m", "property": "band gap", "method": {"name": "HSE06, without phonons or spin–orbit coupling, but for the values that name the coupling", "program": "dft", "known_error": "In our tests HSE06 closed several narrow gaps, of up to 0.3 eV, and an optical one of 0.75 eV. A zero can also be false where the real crystal has a lower symmetry."}, "notes": ["The calculation keeps the crystal's symmetry, so it could miss a gap that needs orbitals or charges to order, or atoms to pair."], "caution": "The crystal's structure or ground state is in some doubt; see the notes after the results.", "structure": {"cell": {"a": 4.016, "c": 24.468}, "sites": [["Ge", "6c", 0, 0, 0.1293], ["Te", "6c", 0, 0, 0.4023]], "relaxed_in": "r²SCAN+rVV10", "starting_structure": "a calculated one from the Alexandria database"}, "values": {"band_gap_eV": 0.0, "band_gap_with_spin_orbit_eV": 0.0}, "measured": ["Measured on GeTe (amorphous): optical gap 0.7 eV (298 K, Tauc extrapolation, optical absorption).", "Measured on GeTe (amorphous): optical gap 0.7 eV (298 K, Tauc gap).", "Measured on GeTe (amorphous): optical gap 0.7 eV (amorphous)."], "ground_state": {"method": "r²SCAN+rVV10", "program": "dft", "energy_above_hull_meV_per_atom": 0, "band_gap_eV": 0.0, "band_gap_with_spin_orbit_eV": 0.0, "magnetic_order": "none"}, "notes_on_the_results": {"notes": ["The bands touch, cross or nearly do, so any gap is under 0.05 eV.", "The band edges aren't followed once the gap has closed, so how far the bands overlap or have crossed is unknown.", "When HSE06 is made self-consistent with spin–orbit coupling, any gap is still under 0.05 eV.", "The remaining notes are on the crystal's structure and ground state.", "The ground state's bands, in r²SCAN+rVV10, touch or overlap only slightly, and that functional can close a real gap."]}, "run_times": {"this_property": ["HSE06 single point with band energies (4 atoms, 196 k-points, bands at 4 k-points): 81 s on 16 vCPUs (AMD EPYC).", "HSE06+SOC single point with band energies (4 atoms, 196 k-points, bands at 1 k-point): 3.4 min on 16 vCPUs (AMD EPYC).", "Together these used 76 vCPU-minutes."]}}